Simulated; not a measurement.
{"formula": "Zr3N", "space_group": "Cmme", "property": "Bader charges", "method": {"name": "r²SCAN, with Bader's analysis of the density", "program": "our DFT code", "known_error": "In our tests on over 100 crystals, our DFT code's and VASP's mean charges of an element differed by 0.01 e in the median, and by about 0.3 e at most, in perchlorates, where our DFT code's match a calculation with all the electrons."}, "notes": ["Sites are numbered by element in the order of the structure's list, and are given only where an element's atoms differ by 0.05 e or more.", "A Bader charge is not an oxidation state: in a salt it's usually smaller, and in an alloy it also counts how the atoms share the space.", "Our own script averages the atoms' charges, and gives any maximum of the density on a bond between two like atoms of a non-metal or metalloid to those atoms.", "Electrons between the atoms, as in an electride, count as an atom's unless the density has a maximum there."], "structure": {"cell": {"a": 4.568, "b": 13.799, "c": 9.167}, "sites": [["Zr", "4g", 0, 0.25, 0.1162], ["Zr", "4g", 0, 0.25, 0.6334], ["Zr", "8m", 0, 0.0801, 0.38], ["Zr", "8m", 0, 0.0871, 0.8775], ["N", "8m", 0, 0.0823, 0.6248]], "relaxed_in": "r²SCAN", "starting_structure": "a calculated one from the Alexandria database"}, "values": {"mean_charges_e": {"Zr": 0.7, "N": -2.0}, "charges_of_unlike_sites_e": {"Zr1": 0.1, "Zr2": 0.49, "Zr3": 1.45, "Zr4": 0.37}, "mean_basin_volumes_Å3": {"Zr": 19.7, "N": 12.7}, "electrons_outside_the_atoms_per_formula_unit": 0.11}, "ground_state": {"method": "r²SCAN", "program": "our DFT code", "energy_above_hull_meV_per_atom": 62, "magnetic_order": "none"}, "notes_on_the_results": {"notes": ["The density has maxima away from the nuclei, whose 0.11 electrons per formula unit belong to no atom."]}, "run_times": {"this_property": ["Our DFT code, r²SCAN single point with Bader charges (16 atoms, 324 k-points): 24 s on 16 vCPUs (AMD EPYC)."]}}